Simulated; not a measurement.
{"fragment": "Mo(PF3)5", "formula": "MoP5F15", "covered_by": "I*, 6 in the cell, or 3.4 a nm²", "face": "Mo(110)", "about": "Part of a network of reactions for the thermal atomic layer deposition of Mo on itself. The slab was cut from the crystal at rev-vdW-DF2's lattice (a = 3.149 Å), and is 6.7 Å thick, with its lowest 50% of atoms held. In rev-vdW-DF2's tests of this slab with Cl, CO and an adatom, a finer k-mesh than the energies' moved an energy of adsorption by up to 0.03 eV (1.5%), a wider cell (where the site was the same) by 0.02 eV (0.8%), and more held layers by 0.02 eV (0.9%), where the percentages are of those energies' mean size. ", "method": "Plane-wave PAW DFT in our DFT code. rev-vdW-DF2 made the structures and vibrations, from starts that learned potentials proposed, and r²SCAN+rVV10, optB88-vdW and RPBE are single points on those structures. optB88-vdW is close kin to rev-vdW-DF2, so their agreement shows little. RPBE has no dispersion, so it binds large fragments too weakly, to the slab and to each other. A star marks what is adsorbed. Energies are electronic, with no zero-point energy unless they say so. PET-MAD ran with D3 dispersion. The slab is Mo100, with its lowest 50 atoms held, in a cell of 1.75 nm² by 25 Å, with a dipole correction. Its k-mesh is 2×2 shifted for structures and 3×3 for energies, which are extrapolated from a Gaussian smearing of 0.2 eV. Each energy had a search for lower electronic states. rev-vdW-DF2's also tested for a magnet, and the other methods have spin only where it found one. In a bond or a structure the slab's atoms are marked (s) and the layer's (l), and z is from the slab's highest atom under the layer alone. Atoms count as bonded within 1.22 times the sum of their covalent radii plus 0.1 Å, and hollows of different stacking aren't told apart. Wavenumbers are with the slab held still, so by the reduced mass the stretch of a bond to one of its atoms is too low, by up to about half where that atom is much the lighter. The layer is held still too, so the stretch of a heavy atom's bond to one of its light atoms can be several times too low. The layer's copies are spectators, and whatever the equation names is added to them. Every structure has that same count, which stay whole on the slab but are arranged anew, and its energy is taken against the layer alone, as its own search arranged it, which needn't be the lowest way. What is added can squeeze the spectators into the rest of a small cell, which can cost more than on a wide face at this coverage. Only a metal atom that is added, bare or in a complex, may bond to spectators, and not if one of its ligands is their like. Any other bond to one counts as another species, and so as another step. Whether such a layer would form, or last at a process's temperature, isn't tested here.", "the_layer_alone_in_rev-vdW-DF2": {"copies_by_their_bonds": {"I to 3 Mo": 6}}, "known_errors": ["Against 9 binding energies of H, O and small molecules on Ru, Rh and Ir, derived from measurements, the mean absolute error was 0.33 eV (29% of the mean size) in rev-vdW-DF2, 0.49 (43%) in r²SCAN+rVV10, 0.33 (29%) in optB88-vdW and 0.29 (25%) in RPBE. In rev-vdW-DF2, all of them were too strong. RPBE's error is mostly that of NH₃ and two alkanes, which it binds too weakly or not at all. In rev-vdW-DF2, 7 differences between them of over 0.2 eV (0.61 on average) were 25% off, and 100% had the right sign. So rev-vdW-DF2 missed our pass mark (0.2 eV and 25%, with differences under 50% off and 85% right in sign). Trends between faces are barely tested. No measured case had a halogen, a precursor or a large ligand, or was on Mo or a compound.", "In all 26 whole reactions that were checked against tabulated enthalpies (of metal halides, carbonyls and RuO₄), all four methods put the way from the gaseous precursor to the film too far uphill, by a mean 1.6 to 1.9 eV a molecule (47% to 57% of the mean size). Their spread doesn't show this error, and how it's shared among the steps is unknown.", "That check is of clean faces. Among spectators only two values were checked, water's binding among O on Ru and CO's barrier to burning among O on Rh (with 0.44 of a layer, against the measured 0.5), and the mean absolute error was 0.18 eV (20% of the mean size) in rev-vdW-DF2, 0.33 (37%) in r²SCAN+rVV10, 0.18 (21%) in optB88-vdW and 0.27 (30%) in RPBE. These are too few for a pass.", "A lower arrangement may exist. A fragment that is no step's reactant has seldom had such a start.", "Of 161 random states and tops on covered faces, a search twice as long from another seed found one lower by over 0.1 eV for 29 (18%), by 1.12 eV at most, and only a higher one for 25. It found one for 1 of the 2 that had none.", "In 14 random cases with no spin in the narrower cells, VASP's r²SCAN+rVV10 gave the saddles' heights over their two ends within 0.008 eV of this program's on average (1.0% of their mean size), and 0.04 eV at worst."], "search": "The learned potential PET-MAD relaxed 69 starts, and then 32 changes to the lowest. Some were set aside, as it broke up (28 starts). Another learned potential relaxed the lowest again. DFT relaxed 4 of the proposed structures.", "reaction": "Mo(solid) + 15 HF(g) + 5 PH3(g) → Mo(PF3)5* + 15 H2(g)", "its_energy_eV": {"covered": {"rev-vdW-DF2": -11.1, "r²SCAN+rVV10": -12.85, "optB88-vdW": -11.97, "RPBE": -4.53, "range": "8.32 eV, 82% of their mean size (1.75 eV without RPBE)", "signs": "agree"}}, "in_rev-vdW-DF2": {"bonded": "Mo to 3 Mo; F to 1 Mo (×6); P to 2 Mo (×2)", "bonds_to_the_slab_Å": {"Mo1–Mo(s)": [2.72, 3.06, 3.1], "F2–Mo(s)": [2.3], "P3–Mo(s)": [2.34, 2.93], "F6–Mo(s)": [2.31], "P7–Mo(s)": [2.34, 2.9], "F10–Mo(s)": [2.37], "F13–Mo(s)": [2.39], "F14–Mo(s)": [2.39], "F16–Mo(s)": [2.39]}, "own_bonds_Å": {"Mo1–P3": 2.93, "F2–P3": 1.74, "P3–F4": 1.6, "P3–F5": 1.61, "Mo1–P7": 2.94, "F6–P7": 1.73, "P7–F8": 1.61, "P7–F9": 1.6, "Mo1–P11": 2.22, "F10–P11": 1.66, "P11–F12": 1.59, "P11–F13": 1.67, "Mo1–P15": 2.22, "F14–P15": 1.67, "P15–F16": 1.68, "P15–F17": 1.59, "Mo1–P19": 2.39, "F18–P19": 1.58, "P19–F20": 1.58, "P19–F21": 1.58}, "bader_charge_e": -2.08, "bader_charges_e": {"Mo1": 0.48, "F2": -0.8, "P3": 1.7, "F4": -0.81, "F5": -0.81, "F6": -0.79, "P7": 1.69, "F8": -0.81, "F9": -0.81, "F10": -0.81, "P11": 1.89, "F12": -0.79, "F13": -0.82, "F14": -0.81, "P15": 1.89, "F16": -0.81, "F17": -0.79, "F18": -0.79, "P19": 2.27, "F20": -0.79, "F21": -0.79}, "work_function_eV": {"the_layer_alone": 4.24, "with_it": 4.9}, "wavenumbers_cm-1": "24 50 52 68 74 82 84 94 105 107 118 122 127 130 135 137 141 146 154 157 184 189 194 197 198 199 203 223 226 241 273 296 319 324 332 333 338 352 354 359 365 375 389 448 456 475 487 492 494 501 560 577 585 616 705 733 744 749 772 778 816 818 839", "to_the_nearest_spectators_Å": ["F8–I(l) 3.08", "F2–I(l) 3.14", "F13–I(l) 3.15"], "structure_Å": "Mo1 0.00 0.00 2.52; F2 0.84 -4.56 2.29; P3 0.28 -2.91 2.30; F4 -0.87 -3.33 3.33; F5 1.39 -2.63 3.43; F6 4.58 0.69 2.29; P7 2.85 0.71 2.27; F8 2.89 -0.41 3.44; F9 2.86 1.94 3.29; F10 -2.89 -1.86 2.32; P11 -2.13 -0.50 2.92; F12 -2.83 -0.66 4.34; F13 -3.38 0.46 2.37; F14 0.66 3.36 2.34; P15 -0.34 2.16 2.92; F16 -1.69 2.97 2.35; F17 -0.48 2.87 4.33; F18 -0.87 0.56 5.80; P19 0.23 -0.14 4.90; F20 0.25 -1.53 5.66; F21 1.49 0.49 5.62; Mo(s) 1.86 0.59 0.16; Mo(s) 0.05 -2.00 0.15; Mo(s) -0.89 0.57 0.02; Mo(s) 0.94 -4.59 -0.01; Mo(s) 4.63 0.57 -0.01; Mo(s) -2.69 -2.03 -0.03; Mo(s) -3.57 0.55 -0.01; Mo(s) 0.95 3.15 -0.02; Mo(s) -1.82 3.13 -0.03; I(l) 4.30 -2.88 2.25; I(l) 3.29 -6.52 2.30; I(l) -5.98 2.23 2.29"}, "notes": ["On the clean face it relaxed to Mo(PF2)2(PF3)3* + 2 F*."], "doubts": ["Some of these results are doubtful; see the notes after them."], "notes_on_the_results": {"doubts": ["In rev-vdW-DF2 2 of 4 starts of Mo(PF3)5* didn't stay as they were. The lowest of those became Mo(PF2)2(PF3)3* + 2 F*, 1.66 eV below the given state, which may be short-lived."]}, "run_times": ["a search for a fragment's layers with the learned potential PET-MAD (118 atoms): 1,167 s on 16 vCPUs (AMD EPYC).", "anneals by molecular dynamics, and relaxations with a learned potential, and not DFT (106 atoms): 133 s on one shared H100.", "relaxations with a learned potential, and not DFT, 2 runs (106 to 127 atoms): 1 to 3 s each on one shared H100.", "rev-vdW-DF2 relaxation of a slab in our DFT code, 8 runs (106 to 127 atoms): 125 to 1,359 s each on 16 vCPUs (AMD EPYC, Intel Xeon).", "rev-vdW-DF2 single point on a slab in our DFT code, with a search for lower electronic states, 3 runs (106 atoms): 80 to 716 s each on 16 vCPUs (AMD EPYC, Intel Xeon).", "a search for a fragment's poses with the learned potential PET-MAD (121 atoms): 1,623 s on 16 vCPUs (AMD EPYC).", "a search for a fragment's poses among spectators with the learned potential PET-MAD (127 atoms): 520 s on 16 vCPUs (AMD EPYC).", "r²SCAN+rVV10 single point on a slab in our DFT code, with a search for lower electronic states, 2 runs (106 to 127 atoms): 392 to 673 s each on 16 vCPUs (AMD EPYC, Intel Xeon).", "optB88-vdW single point on a slab in our DFT code, with a search for lower electronic states, 2 runs (106 to 127 atoms): 192 to 261 s each on 16 vCPUs (AMD EPYC, Intel Xeon).", "RPBE single point on a slab in our DFT code, with a search for lower electronic states, 2 runs (106 to 127 atoms): 94 to 142 s each on 16 vCPUs (AMD EPYC, Intel Xeon).", "a run of our DFT code that needed more memory (127 atoms): 558 s on 16 vCPUs (Intel Xeon).", "rev-vdW-DF2 single point on a slab in our DFT code, with a search for lower electronic states (127 atoms): 341 s on 32 vCPUs (AMD EPYC).", "rev-vdW-DF2 force constants of an adsorbate by finite differences in our DFT code, 4 runs (127 atoms): 1,262 to 5,110 s each on 16 vCPUs (AMD EPYC, Intel Xeon)."]}